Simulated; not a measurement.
{"formula": "CdZn2Te3", "space_group": "Cc", "property": "infrared spectrum", "method": {"name": "r²SCAN+rVV10, from the harmonic vibrations at Γ and the Born charges, with the response to a field in r²SCAN", "program": "dft", "known_error": "In our tests of r²SCAN on 200 measured infrared and Raman lines of 41 crystals, half of the frequencies were within 1.6% and nine in ten within 7%, soft ones worst, but no intensity was compared with a measurement."}, "notes": ["By symmetry, the optical modes are 16A′ + 17A″, seen in both Raman and infrared spectra.", "Only a few kinds of bond are examined in naming a mode's motion, so it may also stretch others.", "The lines are at their harmonic, transverse frequencies. Stability away from Γ wasn't calculated. Intensities are areas, averaged over directions and for a mole of the formula as it's written. A relative one has the largest as 100. Brackets give the direction of the field that is absorbed. Only the main shares of the kinetic energy are given.", "The values leave out spin–orbit coupling.", "The remaining notes are on the crystal's structure and ground state.", "The gap in r²SCAN+rVV10 is typically 20 to 30% too narrow, by our tests.", "With spin–orbit coupling a gap in r²SCAN+rVV10 is usually too narrow, so it needn't be nearer the real one than the gap without."], "structure": {"cell": {"a": 7.614, "b": 13.23, "c": 7.596, "beta": 109.18}, "sites": [["Cd", "4a", 0, 0.086, 0], ["Zn", "4a", 0.0006, 0.4169, 0.0019], ["Zn", "4a", 0.0008, 0.2542, 0.5026], ["Te", "4a", 0.1092, 0.4183, 0.3699], ["Te", "4a", 0.133, 0.2598, 0.8716], ["Te", "4a", 0.1357, 0.0927, 0.3904]], "relaxed_in": "r²SCAN+rVV10", "starting_structure": "a calculated one from the Alexandria database"}, "values": {"infrared_active_lines": 33, "strongest_line_cm-1": 174, "its_intensity_km_per_mol": 169, "total_intensity_km_per_mol": 797, "highest_polar_longitudinal_frequency_cm-1": 200, "lines": [{"frequency_cm-1": 35, "symmetry": "A″ (∥ b)", "relative_intensity": 0, "raman_active": true, "kinetic_energy": "Te 52%, Cd 34%"}, {"frequency_cm-1": 35, "symmetry": "A′ (⊥ b)", "relative_intensity": 0, "raman_active": true, "kinetic_energy": "Te 53%, Cd 30%, Zn 17%"}, {"frequency_cm-1": 43, "symmetry": "A″ (∥ b)", "relative_intensity": 0, "raman_active": true, "kinetic_energy": "Te 48%, Cd 35%, Zn 17%"}, {"frequency_cm-1": 47, "symmetry": "A′ (⊥ b)", "relative_intensity": 0, "raman_active": true, "kinetic_energy": "Te 50%, Cd 25%, Zn 24%"}, {"frequency_cm-1": 53, "symmetry": "A′ (⊥ b)", "relative_intensity": 0, "raman_active": true, "kinetic_energy": "Te 47%, Zn 29%, Cd 24%"}, {"frequency_cm-1": 55, "symmetry": "A″ (∥ b)", "relative_intensity": 0, "raman_active": true, "kinetic_energy": "Te 50%, Zn 36%"}, {"frequency_cm-1": 64, "symmetry": "A″ (∥ b)", "relative_intensity": 0, "raman_active": true, "kinetic_energy": "Te 43%, Zn 29%, Cd 28%"}, {"frequency_cm-1": 66, "symmetry": "A′ (⊥ b)", "relative_intensity": 0, "raman_active": true, "kinetic_energy": "Te 46%, Zn 31%, Cd 23%"}, {"frequency_cm-1": 70, "symmetry": "A′ (⊥ b)", "relative_intensity": 0, "raman_active": true, "kinetic_energy": "Te 47%, Zn 40%"}, {"frequency_cm-1": 72, "symmetry": "A″ (∥ b)", "relative_intensity": 0, "raman_active": true, "kinetic_energy": "Te 47%, Zn 41%"}, {"frequency_cm-1": 120, "symmetry": "A′ (⊥ b)", "relative_intensity": 2, "raman_active": true, "kinetic_energy": "Te 77%"}, {"frequency_cm-1": 122, "symmetry": "A″ (∥ b)", "relative_intensity": 0, "raman_active": true, "kinetic_energy": "Te 82%"}, {"frequency_cm-1": 126, "symmetry": "A″ (∥ b)", "relative_intensity": 0, "raman_active": true, "kinetic_energy": "Te 78%"}, {"frequency_cm-1": 127, "symmetry": "A″ (∥ b)", "relative_intensity": 0, "raman_active": true, "kinetic_energy": "Te 66%, Cd 18%, Zn 16%"}, {"frequency_cm-1": 127, "symmetry": "A′ (⊥ b)", "relative_intensity": 0, "raman_active": true, "kinetic_energy": "Te 79%"}, {"frequency_cm-1": 144, "symmetry": "A′ (⊥ b)", "relative_intensity": 16, "raman_active": true, "kinetic_energy": "Cd 49%, Te 39%", "motion": "stretches Cd–Te"}, {"frequency_cm-1": 145, "symmetry": "A″ (∥ b)", "relative_intensity": 22, "raman_active": true, "kinetic_energy": "Te 41%, Cd 40%, Zn 19%", "motion": "stretches Cd–Te"}, {"frequency_cm-1": 149, "symmetry": "A″ (∥ b)", "relative_intensity": 3, "raman_active": true, "kinetic_energy": "Te 48%, Cd 41%", "motion": "stretches Cd–Te"}, {"frequency_cm-1": 149, "symmetry": "A′ (⊥ b)", "relative_intensity": 37, "raman_active": true, "kinetic_energy": "Te 53%, Cd 37%", "motion": "stretches Cd–Te"}, {"frequency_cm-1": 152, "symmetry": "A′ (⊥ b)", "relative_intensity": 27, "raman_active": true, "kinetic_energy": "Te 55%, Cd 42%", "motion": "stretches Cd–Te"}, {"frequency_cm-1": 153, "symmetry": "A″ (∥ b)", "relative_intensity": 9, "raman_active": true, "kinetic_energy": "Te 59%, Cd 39%", "motion": "stretches Cd–Te"}, {"frequency_cm-1": 166, "symmetry": "A″ (∥ b)", "relative_intensity": 21, "raman_active": true, "kinetic_energy": "Zn 66%, Te 31%", "motion": "stretches Zn–Te"}, {"frequency_cm-1": 169, "symmetry": "A′ (⊥ b)", "relative_intensity": 29, "raman_active": true, "kinetic_energy": "Zn 65%, Te 33%", "motion": "stretches Zn–Te"}, {"frequency_cm-1": 171, "symmetry": "A′ (⊥ b)", "relative_intensity": 18, "raman_active": true, "kinetic_energy": "Zn 58%, Te 42%", "motion": "stretches Zn–Te"}, {"frequency_cm-1": 171, "symmetry": "A″ (∥ b)", "relative_intensity": 2, "raman_active": true, "kinetic_energy": "Zn 68%, Te 30%", "motion": "stretches Zn–Te"}, {"frequency_cm-1": 174, "symmetry": "A″ (∥ b)", "relative_intensity": 11, "raman_active": true, "kinetic_energy": "Zn 63%, Te 36%", "motion": "stretches Zn–Te"}, {"frequency_cm-1": 174, "symmetry": "A′ (⊥ b)", "relative_intensity": 100, "raman_active": true, "kinetic_energy": "Zn 71%, Te 28%", "motion": "stretches Zn–Te"}, {"frequency_cm-1": 174, "symmetry": "A″ (∥ b)", "relative_intensity": 17, "raman_active": true, "kinetic_energy": "Zn 58%, Te 41%", "motion": "stretches Zn–Te"}, {"frequency_cm-1": 177, "symmetry": "A′ (⊥ b)", "relative_intensity": 30, "raman_active": true, "kinetic_energy": "Zn 61%, Te 39%", "motion": "stretches Zn–Te"}, {"frequency_cm-1": 178, "symmetry": "A″ (∥ b)", "relative_intensity": 59, "raman_active": true, "kinetic_energy": "Zn 59%, Te 41%", "motion": "stretches Zn–Te"}, {"frequency_cm-1": 179, "symmetry": "A′ (⊥ b)", "relative_intensity": 23, "raman_active": true, "kinetic_energy": "Zn 54%, Te 45%", "motion": "stretches Zn–Te"}, {"frequency_cm-1": 184, "symmetry": "A′ (⊥ b)", "relative_intensity": 32, "raman_active": true, "kinetic_energy": "Zn 54%, Te 46%", "motion": "stretches Zn–Te"}, {"frequency_cm-1": 185, "symmetry": "A″ (∥ b)", "relative_intensity": 11, "raman_active": true, "kinetic_energy": "Zn 55%, Te 44%", "motion": "stretches Zn–Te"}]}, "ground_state": {"method": "r²SCAN+rVV10", "program": "dft", "energy_above_hull_meV_per_atom": 5, "magnetic_order": "none"}, "notes_on_the_results": {"notes": ["The Born charges, as means over directions and each element's atoms, are 2.16 for Cd, 2.05 for Zn and −2.09 for Te."]}, "run_times": {"this_property": ["r²SCAN+rVV10 finite-difference Γ-point phonons with their ground state (12 atoms, 36 k-points): 2.6 min on 16 vCPUs (AMD EPYC).", "r²SCAN DFPT permittivity and Born charges with their ground state (12 atoms, 36 k-points, 135-point k-mesh for the density and further k-points of its own for the field's response): 4.3 min on 16 vCPUs (AMD EPYC).", "Together these used 1.9 vCPU-hours."]}}